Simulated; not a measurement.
{"formula": "InSeBr", "space_group": "C2/m", "property": "relaxed structure and formation energy", "method": {"name": "r²SCAN+rVV10", "program": "dft", "known_error": "On layered crystals in our tests, it missed measured formation enthalpies by 0.08 eV per atom and volumes by 1.9% on average. Its competing phases and elements may have used any of our builds. Put on one zero, their energies agreed within 0.13 meV per atom in nine of ten, but about one magnetic run in fifty ended in another state."}, "notes": ["A learned potential took the relaxation's first steps, and DFT finished it. No distortion of lower symmetry was looked for, except any that an order of spins or orbitals brings, so the crystal may be unstable against one.", "The hull is built from a list of measured and predicted phases of these elements, in the same method. Most of those were relaxed by a learned potential and then loosely by DFT, which in a few left the potential's cell as it was.", "The formation energy is relative to fcc In, trigonal Se and solid Br₂.", "The gap in r²SCAN+rVV10 is typically 20 to 30% too narrow, by our tests."], "values": {"formation_energy_eV_per_atom": -0.801, "energy_above_hull_meV_per_atom": 46, "cohesive_energy_eV_per_atom": 3.08, "band_gap_eV": 1.76, "gap_is_direct": true, "least_direct_gap_eV": 1.76, "density_g_per_cm3": 4.91, "volume_Å3_per_atom": 30.88, "magnetic_order": "none", "dimensions_of_bonding": 2, "is_polar": false, "nearest_neighbours_Å": {"In–Br": 2.56, "In–Se": 2.6}, "neighbours": {"In": "2 Br at 2.56 and 3.01 Å and 3 Se (2 at 2.60 and 1 at 2.75 Å) [InBr₂Se₃ trigonal bipyramid]", "Se": "3 In (2 at 2.60 and 1 at 2.75 Å)", "Br": "2 In at 2.56 and 3.01 Å (98° apart)"}, "shortest_distances_of_other_pairs_Å": {"In–In": 3.66}, "lowest_mixture_of_other_formulas": [{"formula": "In2Se3", "space_group": "I4_1/amd", "share_of_atoms": 0.556, "formation_energy_eV_per_atom": -0.674, "structure_is_by_analogy": true}, {"formula": "InBr3", "space_group": "C2/m", "share_of_atoms": 0.444, "formation_energy_eV_per_atom": -1.007, "structure_is_from": "the Materials Project"}], "energy_above_that_mixture_meV_per_atom": 21}, "measured": ["Measured on InSeBr (CdCl2 type, R-3m): density 5.11 g/cm³ (experimental density, not X-ray)."], "structure": {"cell": {"a": 14.389, "b": 4.136, "c": 7.283, "beta": 121.26}, "sites": [["In", "4i", 0.141, 0, 0.4826], ["Se", "4i", 0.3638, 0, 0.739], ["Br", "4i", 0.1031, 0, 0.7888]], "relaxed_in": "r²SCAN+rVV10", "before_relaxation": {"source": "a calculated one from the Open Quantum Materials Database", "space_group": "C2/m", "cell": {"a": 14.63, "b": 4.216, "c": 7.713, "beta": 118.36}, "sites": [["In", "4i", 0.1444, 0, 0.4902], ["Se", "4i", 0.3584, 0, 0.7175], ["Br", "4i", 0.0953, 0, 0.768]]}}, "notes_on_the_results": {"notes": ["Through its 3 Se and 2 Br, In shares edges with 3 In, and corners with 2 In (In–Se–In 105°).", "The strongest bonds, judged by their lengths, form layers, and the shortest contact between those is Se–Se at 3.79 Å.", "The crystal lies 46 meV per atom above another structure of this formula, one built by analogy with a form of InTeBr, in space group P2_1/c. That structure has a formation energy of −0.847 eV per atom and 28.4 Å³ per atom, and is listed with 12 atoms in its primitive cell. On its own mesh of k-points, that structure's gap is 2.2 eV in r²SCAN+rVV10.", "No moments survive from a start with parallel spins.", "The band gap is direct, at Γ."]}, "run_times": {"relaxation_and_ground_state": ["The learned potential PET-MAD, first guess at the structure, which DFT may not use (6 atoms): 10 s on 4 vCPUs (Intel Xeon).", "r²SCAN+rVV10 single point (6 atoms, 48 k-points, spin-polarised): 11 s on 4 vCPUs (Intel Xeon).", "r²SCAN+rVV10 relaxation (6 atoms, 48 k-points, 8 steps): 21 s on 4 vCPUs (Intel Xeon).", "r²SCAN+rVV10 relaxation (6 atoms, 225 k-points, 6 steps): 13 s on 16 vCPUs (Intel Xeon).", "r²SCAN+rVV10 single point with band energies, 2 runs (6 atoms, 48 k-points): 15 s (bands at 14 k-points) and 17 s (bands at 105 k-points) on 4 vCPUs (Intel Xeon).", "Together these used 8.4 vCPU-minutes."]}}